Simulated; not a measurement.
{"formula": "C7H6BrCl", "space_group": "Pna2_1", "property": "Bader charges", "method": {"name": "r²SCAN+rVV10, with Bader's analysis of the density", "program": "our DFT code", "known_error": "In our tests on over 100 crystals, our DFT code's and VASP's mean charges of an element differed by 0.01 e in the median, and by about 0.3 e at most, in perchlorates, where our DFT code's match a calculation with all the electrons."}, "notes": ["Sites are numbered by element in the order of the structure's list, and are given only where an element's atoms differ by 0.05 e or more.", "A Bader charge is not an oxidation state: in a salt it's usually smaller, and in an alloy it also counts how the atoms share the space.", "Our own script averages the atoms' charges, and gives any maximum of the density on a bond between two like atoms of a non-metal or metalloid to those atoms.", "The remaining notes are on the crystal's structure and ground state.", "In a crystal of molecules, the gap in r²SCAN+rVV10 was typically 35 to 45% narrower than by G₀W₀ in our tests."], "structure": {"cell": {"a": 9.464, "b": 17.8, "c": 4.261}, "sites": [["C", "4a", 0.052, 0.1136, 0], ["C", "4a", 0.0786, 0.6336, 0.0617], ["C", "4a", 0.1238, 0.5627, 0.9713], ["C", "4a", 0.1531, 0.698, 0.9829], ["C", "4a", 0.1791, 0.1205, 0.2024], ["C", "4a", 0.2253, 0.1909, 0.3028], ["C", "4a", 0.2452, 0.5566, 0.7902], ["H", "4a", 0.0345, 0.1633, 0.8572], ["H", "4a", 0.0547, 0.0637, 0.8523], ["H", "4a", 0.0651, 0.513, 0.0375], ["H", "4a", 0.117, 0.753, 0.0558], ["H", "4a", 0.1669, 0.2409, 0.2374], ["H", "4a", 0.2198, 0.0015, 0.2144], ["Br", "4a", 0.0932, 0.3577, 0.7893], ["Cl", "4a", 0.1093, 0.8961, 0.736]], "relaxed_in": "r²SCAN+rVV10", "starting_structure": "a measured one from the Crystallography Open Database"}, "values": {"mean_charges_e": {"C": -0.01, "H": 0.08, "Br": -0.09, "Cl": -0.32}, "charges_of_unlike_sites_e": {"C1": 0.1, "C2": -0.12, "C3": 0.01, "C4": 0.01, "C5": 0.01, "C6": -0.03, "C7": -0.03}, "mean_basin_volumes_Å3": {"C": 10.6, "H": 6.5, "Br": 34.9, "Cl": 30.7}}, "ground_state": {"method": "r²SCAN+rVV10", "program": "our DFT code", "energy_above_hull_meV_per_atom": 147, "magnetic_order": "none"}, "notes_on_the_results": {"notes": ["The remaining notes are on the crystal's structure and ground state.", "Its volume ends 6% smaller than in the measured structure from which it began. The calculation leaves out thermal and zero-point expansion."]}, "run_times": {"this_property": ["Our DFT code, r²SCAN+rVV10 single point with Bader charges (60 atoms, 72 k-points): 38 s on 16 vCPUs (AMD EPYC)."]}}